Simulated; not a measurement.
{"formula": "MgIn2SnAs4", "space_group": "I-42m", "property": "point defect", "of": {"defect": "Mg vacancy"}, "method": {"name": "DD-RSH-CAM supercell at one k-point, with the atoms held where r²SCAN+rVV10 left them after a search in PBEsol, and corrected for its size", "program": "VASP 6.6.1, with our DFT code for the band gap and the permittivities, our DFT code for the step to the valence-band top, and pydefect 0.10.1 for the correction", "known_error": "This sort of defect wasn't checked systematically, but donors' levels deeper than 0.1 eV were 0.4 eV from measured ones on average, and anion vacancies' 0.2 eV. Any check of this hybrid's levels against measurement, here or in the notes, used r²SCAN's step from the supercell's highest filled level to the valence-band top. None was repeated with the hybrid's own step, which is used here. That step is calculated in our DFT code, and is taken to be the same in VASP."}, "notes": ["Charges from +2 to −2 were calculated, in a supercell of 48 atoms whose images lie 11.3 Å apart. There, at one mean-value k-point, away from Γ, VASP relaxed 16 defect structures with PBEsol, and then, with r²SCAN+rVV10, the best at each charge that the defect held. A relaxation stops, often at its first step in the second functional, once it is predicted to gain under 4 meV more in the first or 8 meV in the second, and that gain is counted. One that runs out of steps may have up to 50 meV left. The size correction (after Kumagai and Oba) uses a static permittivity of 13.5 to 13.7 by axis.", "At a charge of 0 or above, the vacancy's holes can bond the anions around it in many ways. So further starting structures brought those anions together, or moved one towards the empty site. The most promising new structures, if any, were also relaxed in r²SCAN+rVV10, and count where it finds them clearly lower. A still lower one isn't ruled out."], "caution": "Some of these results are doubtful; see the notes after them.", "structure": {"cell": {"a": 6.075, "c": 12.02}, "sites": [["Mg", "2a", 0, 0, 0], ["In", "4d", 0, 0.5, 0.25], ["Sn", "2b", 0, 0, 0.5], ["As", "8i", 0.2493, 0.2493, 0.1229]], "relaxed_in": "r²SCAN+rVV10", "starting_structure": "a calculated one, made by putting other elements into a structure from the Materials Project or the Crystallography Open Database and relaxing it with the learned potential PET-OMat"}, "values": {"host_band_gap_eV": 1.04, "stable_charges": [2, -2], "further_charges_may_be_stable": true, "transition_levels": [{"charges": "+2/-2", "above_valence_band_eV": 0.46, "below_conduction_band_eV": 0.58}]}, "ground_state": {"method": "r²SCAN+rVV10", "program": "our DFT code", "energy_above_hull_meV_per_atom": 0, "magnetic_order": "none"}, "notes_on_the_results": {"notes": ["VASP then ran DD-RSH-CAM on four of the defect's structures and on the perfect cell, with the atoms held. Those are the states that were stable in r²SCAN or might become so, and the hybrid hasn't tested any other charge. The valence-band top is the perfect cell's highest level, moved by DD-RSH-CAM's own step from its k-point to the true top, and the gap of 1.0 eV is DD-RSH-CAM's by our DFT code. These values leave out spin–orbit coupling, which narrows the ground state's gap by 0.10 eV. The step from the perfect cell's highest filled level to the valence-band top is 0.18 eV, by two DD-RSH-CAM runs in our DFT code on r²SCAN+rVV10's structures: the perfect supercell at its one k-point, and the crystal's own cell on a k-mesh. Having only one k-point shifts that level, usually downwards through the exact exchange, and counting the step from it cancels that error. DD-RSH-CAM's share of exact exchange falls from 100% at short range to 9% at long range, which is the inverse of the crystal's electronic permittivity, and is half way between at 0.4 Å.", "As the Fermi level rises through the gap, the defect's charge goes from +2 to −2. (+2/−2) lies 0.46 eV above the valence-band top and 0.58 eV below the conduction-band bottom.", "Counting from the valence-band top, the study from r²SCAN+rVV10's energies, in HSE06's gap of 0.9 eV, has (+2/−2) at 0.31 eV. That puts (+2/−2) 0.60 eV below HSE06's conduction-band bottom.", "At a charge of −2, its 4 nearest As (at first 2.60 Å away) move about 0.3 Å inwards. At a charge of +2, one As atom nearby moves 2.5 Å, into the empty site, and then has 3 As at 2.50 to 2.52 Å.", "At a charge of +2 it has in effect become As on Mg's site beside a vacancy of As. No barrier to that change was calculated, so a plain vacancy may persist, with other levels. Only the nearest neighbours are listed, so longer bonds may be left out.", "The study in r²SCAN has these doubts, which the hybrid hasn't tested. With the Fermi level at the valence-band top, In on Mg's site and a distant vacancy of In together may cost less, so there this vacancy may turn into such a pair.", "Separate calculations, on this crystal or similar ones, suggest that, at a charge of +2 or +1, the vacancy may have a lower structure than this search found. So the values that this is estimated to change most aren't given, and others may be off by some tenths of an eV. The other values and notes are for the structures that were found, which may persist behind a barrier that wasn't calculated.", "The remaining notes are on the crystal's structure and ground state.", "At its size, the gap in r²SCAN+rVV10 is typically 20 to 40% too narrow, by our tests, and can be under half the real one."]}, "run_times": {"this_property": ["Our DFT code, r²SCAN DFPT permittivity and Born charges with their ground state (8 atoms, 200 k-points, further k-points of its own for the field's response): 39 s on 16 vCPUs (AMD EPYC).", "Our DFT code, RPA@r²SCAN dielectric matrix at one q-point with its ground state (8 atoms, 4 k-points, 925 empty bands, 150 eV screening cutoff): 19 s on 16 vCPUs (AMD EPYC).", "Our DFT code, DD-RSH-CAM single point (8 atoms, 75 k-points): 44 s on 16 vCPUs (AMD EPYC).", "Our DFT code, r²SCAN single point, 2 runs (8 atoms): 7 s (75 k-points) and 7 s (200 k-points) on 4 vCPUs.", "Our DFT code, r²SCAN single point with band energies, 3 runs (8 atoms): from 8 s (5×5×5 k-mesh, bands at 3 k-points) to 20 s (5×5×5 k-mesh, bands at 70 k-points) on 4 vCPUs, summing to 36 s.", "Our DFT code, HSE06 single point (8 atoms, 75 k-points): 20 s on 16 vCPUs (AMD EPYC).", "Our DFT code, r²SCAN DFPT Γ-point phonons, permittivity and Born charges with their ground state (8 atoms, 200 k-points, further k-points of its own for the field's response): 6 s on one H100 GPU.", "pydefect, finite-size charge corrections, 16 runs: 2 to 3 s each on 4 vCPUs (AMD EPYC), summing to 36 s.", "Our DFT code, DD-RSH-CAM single point of the perfect supercell for the step to the valence-band top (48 atoms, 1 k-point): 10 s on 16 vCPUs (Intel Xeon).", "Our DFT code, DD-RSH-CAM single point with band edges for the step to the valence-band top (8 atoms, 100 k-points): 12 s on 16 vCPUs (Intel Xeon).", "Its runs, timed or not, include those on the perfect crystal, and the semilocal search for the defect's structures."]}}